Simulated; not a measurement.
{"defect": "F in place of O", "place": "9.0 Å from the electrode's outer plane at interface 2 and 1.8 Å from the boundary between the oxides, in the amorphous SiO₂", "stack": "amorphous HfO₂ and amorphous SiO₂ between TiN(001) electrodes with 1.7 more O per nm²", "series": ["F in place of O, in a stack of amorphous HfO₂ and amorphous SiO₂ between TiN(001) electrodes with 1.7 more O per nm², by its depth", "Impurities in place of O beside the boundary between the oxides, in the film of interface 2, in a stack of amorphous HfO₂ and amorphous SiO₂ between TiN(001) electrodes with 1.7 more O per nm², by the element"], "model": "The clean cell has 311 atoms and an area of 116 Å², with sides of 10.8 and 10.8 Å. It repeats the electrode and the oxide with no vacuum, so it's a shorted capacitor with two interfaces, whose outer planes of metal are 23.0 Å apart. The amorphous HfO₂ lies at interface 1 and reaches 12.2 Å from it, and the amorphous SiO₂ at interface 2. The electrode is 5 atomic planes of rock-salt TiN(001). It has r²SCAN's lattice. The oxide has 2 O atoms beyond its formula for each interface. So thin a glass lies partly in layers along the electrodes. The clean stack has fields of its own, which a charged defect feels: its bands fall towards the boundary between the oxides from both sides, by about 1.2 eV through the SiO₂. The learned potential PET-MAD melted the oxide and cooled it over 19 ps to its bulk's density, with springs that kept the electrode whole, the silica fully bonded and the layers from mixing. r²SCAN took the lowest of 3 such stacks, tried 56 local disturbances on it (none of the last round lowered it by over 0.06 eV), and relaxed its atoms and period. It is one model, and a real interface has many structures. A barrier comes from a straight line through the oxide's inner potentials, extended towards the metal, though in a glass they can bend. ", "method": "Plane-wave PAW DFT, with waves that fade out about a cutoff of 510 eV and end at 561, a shifted 2×2×1 k-mesh and 0.2 eV of Gaussian smearing, extrapolated to none. The meta-GGA r²SCAN and the screened hybrid HSE06 each relaxed all the atoms, and the meta-GGA LAK is a single point on r²SCAN's structures. Each functional's last run had a search for lower electronic states, and a free spin unless a note says otherwise. A hybrid gives the oxide the widest gap of these, and is the least suited to the metal. The learned potential PET-MAD relaxed 27 starts at this site. r²SCAN relaxed 3 of the resulting forms, and then the lowest with its ions moved as for a higher and a lower charge. HSE06 began from r²SCAN's lowest, from any near rival of another charge, and with those moves if a level lay near the Fermi level. Before r²SCAN's lowest form was chosen, another learned potential relaxed 64 distortions of the best so far, which gave no new form to try. The lattice is the clean stack's. Every formation energy includes r²SCAN's step to a 4×4×1 mesh, which is +0.01 eV. The oxide's band edges are its bulk's in the same functional, lined up by the potential at its inner atoms. A glass's lie in the tails of its bands. The cell is neutral, so any charge on the defect comes from the electrodes, whose Fermi level sets it. Every value is for this cell's 8.6 × 10¹³ defects per cm², with no correction to a lone defect. Inside the oxide that density favours smaller charges, lowers a positive defect's levels and raises a negative one's. No value has vibrations or temperature.", "known_errors": "Against 10 measured barriers for electrons, in stacks with stoichiometric interfaces, HSE06 was 1.34 eV off on average (42% of their size), mostly too low. That failed our check, as it did no better between like cases than predicting no change. Against 8 measured barriers for electrons, in stacks with oxidised interfaces, HSE06 was 0.80 eV off on average (25% of their size), mostly too low. That failed our check, as it did no better between like cases than predicting no change. A defect's shift of the barrier had the measured sign in 9 of 9 cases in HSE06, as a median over sites, though 7 of those medians were under 0.1 eV. No formation energy or size of a shift was checked. Where this model's barriers differ from a real gate's, a defect inside the oxide can take another charge there, and its energy differs by about its charge times that. In r²SCAN, doubling the cell's area (at one k-point) lowered the formation energies of charged defects inside the oxide by 0.07 to 0.21 eV in HfO₂ (four cases, averaging 3.5% of their mean size) and by 0.4 to 0.5 eV in SiO₂ (three, 23%). It moved two in amorphous Al₂O₃ by −0.1 and +0.7 eV, the second of which had rebuilt the small cell's glass, and two at an interface by up to 0.06 eV. A harder search, from other random starts, agreed within 0.02 eV in 22 of 23 sampled cases, and lowered one O vacancy in a glass by 1.4 eV (23%). Both used only PET-MAD. Further starts from another learned potential lowered 5 of 50 cases by over 0.1 eV, by a median of 0.4 eV (19%) and up to 4.8, and the method says whether this case had those. No search annealed, so a lower form can still be missed, above all in a glass.", "notes": ["In HSE06 and r²SCAN the bonding also changed over 5 Å from the defect (10 bonds), which is particular to this model, and the bands' shifts include that dipole. Atoms there moved by up to 1.1 Å, so in another cell the energy could differ by half an eV or more.", "In LAK charge 0 is only 0.07 eV higher.", "By a continuum model that is good to about a factor of two, with a charge of +1 its periodic copies raise the formation energy by roughly 0.1 eV, against a lone defect's between the same electrodes."], "conventions": "A formation energy exchanges atoms with F₂ molecules and O₂ molecules. Edges and peaks count from the Fermi level, and the near atoms' places from the defect, with z rising through the oxide from interface 1 to 2. The barrier runs from the Fermi level to the oxide's conduction edge, and HSE06's is for its own relaxed stack. The bands' shift fades towards a far electrode because the two are shorted. A peak is one in the density of Kohn–Sham states on the oxide's atoms near the defect, between −5 and +2.8 eV, and isn't a charge transition level. An orbital of both spins that lay wholly on those atoms would count as two states. The defect's charge state counts from the clean site, and is inferred from the count of electrons, the spin and the electrode's gain of Bader electrons, where those agree. Other charge states are given if they were found within 0.7 eV in r²SCAN, or 0.35 in HSE06. The electrode's gain is a tenth to four fifths of the charge, since the oxide's polarisation offsets part of it, and its outer layer can take part.", "the_site_in_the_clean_stack_in_r²SCAN": [{"atom": "O297", "bonds_angstrom": ["Si 1.63", "Si 1.64"], "bader_charge": -1.68}], "formation_energy_eV": {"HSE06": 1.4, "LAK": 1.75, "r²SCAN": 1.53}, "inferred_charge_state": {"HSE06": "+1", "LAK": "+1", "r²SCAN": "+1"}, "other_charge_states_found_eV_higher": {"LAK": {"0": 0.07}, "r²SCAN": {"0": 0.44}}, "electron_barrier_of_the_clean_interface_eV": {"HSE06": 2.99, "LAK": 2.54, "r²SCAN": 2.8}, "agreement_of_the_functionals": {"formation_energy": "the same sign in all, with a spread of 0.35 eV, or 22% of its mean size"}, "relaxed_structure": {"HSE06": {"bonds_angstrom": {"F312": {"Si252": 1.63, "Hf148": 2.6}}, "new_bonds_between_host_atoms_angstrom": {"Hf136–O194": 2.45, "O154–Hf215": 2.1, "Hf159–O178": 2.23, "O185–Hf228": 2.66, "O185–Si259": 1.63, "Hf215–O221": 2.19}, "broken_bonds_angstrom": {"O134–Hf163": 2.83, "O144–Hf182": 2.93, "Hf148–O247": 3.1, "Hf156–O223": 2.91, "Hf159–O221": 2.89, "O185–Hf215": 3.32, "O187–Hf229": 3.13}, "largest_move_of_a_host_atom_angstrom": {"within 5 Å": 1.44, "beyond": 1.05}, "near_atoms_angstrom": {"F312": [0.0, 0.0, 0.0], "Si252": [-0.6, 0.75, 1.31], "O301": [-0.35, 2.3, 1.02], "O262": [0.17, 0.19, 2.56], "Hf148": [0.22, -0.56, -2.53], "O246": [-2.2, 0.44, 1.37], "O188": [-1.57, 0.67, -2.24], "O138": [-1.04, -2.09, -1.78], "O264": [-1.7, -2.49, 0.61], "Si259": [-2.35, -2.33, -0.85], "O169": [2.16, -1.18, -2.39], "O241": [2.6, -2.28, -0.15], "O150": [0.74, 1.17, -3.21], "Si275": [-3.09, 0.5, -1.71], "O234": [-3.31, -1.03, -1.13], "O237": [-3.29, 1.65, -0.61], "Si290": [3.33, -1.35, -1.25]}}, "r²SCAN": {"bonds_angstrom": {"F312": {"Si252": 1.64, "Hf148": 2.53}}, "new_bonds_between_host_atoms_angstrom": {"O154–Hf215": 2.11, "Hf159–O178": 2.24, "O185–Hf228": 2.68, "O185–Si259": 1.63, "Hf215–O221": 2.2, "Hf229–O247": 2.2}, "broken_bonds_angstrom": {"Hf143–O210": 2.86, "O144–Hf182": 2.91, "Hf148–O247": 3.09, "Hf156–O223": 2.9, "Hf159–O221": 2.88, "O185–Hf215": 3.31, "O187–Hf229": 3.07}, "largest_move_of_a_host_atom_angstrom": {"within 5 Å": 1.43, "beyond": 0.95}}}, "other_minima_without_the_electronic_search": {"HSE06": [{"eV_higher": 0.62, "bonded_to": "one Si", "spin_in_the_oxide_muB": 1.0}], "r²SCAN": [{"eV_higher": 0.44, "bonded_to": "one Si", "spin_in_the_oxide_muB": 1.0}]}, "electrons": {"HSE06": {"oxide_edges_nearest_the_defect_in_the_clean_stack_eV": {"valence": -5.4, "conduction": 2.07}, "those_edges_as_the_layer_of_defects_shifts_them_eV": {"valence": -5.7, "conduction": 1.77}, "peaks_that_it_adds_in_that_gap": "none found", "bader_electrons_gained_by_the_electrode": 0.47, "bader_charges": {"F312": -0.88, "Si252": 3.35, "Hf148": 2.75}, "their_changes_from_the_clean_stack": {"Si252": 0.01, "Hf148": 0.0}, "spin_on_the_near_atoms_muB": 0.0, "shift_of_the_oxide's_bands_eV_by_distance_from_that_interface": {"4 Å": -0.17, "9 Å": -0.29, "13 Å": -0.36, "16 Å": -0.23, "19 Å": -0.18}}, "LAK": {"oxide_edges_nearest_the_defect_in_the_clean_stack_eV": {"valence": -4.66, "conduction": 1.55}, "those_edges_as_the_layer_of_defects_shifts_them_eV": {"valence": -4.95, "conduction": 1.27}, "peaks_that_it_adds_in_that_gap": "none found", "bader_electrons_gained_by_the_electrode": 0.48, "bader_charges": {"F312": -0.89, "Si252": 3.39, "Hf148": 2.75}, "their_changes_from_the_clean_stack": {"Si252": 0.01, "Hf148": 0.0}, "spin_on_the_near_atoms_muB": 0.0, "shift_of_the_oxide's_bands_eV_by_distance_from_that_interface": {"4 Å": -0.17, "9 Å": -0.28, "13 Å": -0.32, "16 Å": -0.26, "19 Å": -0.23}}, "r²SCAN": {"oxide_edges_nearest_the_defect_in_the_clean_stack_eV": {"valence": -4.52, "conduction": 1.84}, "those_edges_as_the_layer_of_defects_shifts_them_eV": {"valence": -4.8, "conduction": 1.56}, "peaks_that_it_adds_in_that_gap": "none found", "bader_electrons_gained_by_the_electrode": 0.44, "bader_charges": {"F312": -0.88, "Si252": 3.36, "Hf148": 2.7}, "their_changes_from_the_clean_stack": {"Si252": 0.01, "Hf148": 0.01}, "spin_on_the_near_atoms_muB": 0.0, "shift_of_the_oxide's_bands_eV_by_distance_from_that_interface": {"4 Å": -0.17, "9 Å": -0.28, "13 Å": -0.3, "16 Å": -0.25, "19 Å": -0.22}}}, "run_times": ["search of the defect's forms with the learned potential PET-MAD (311 atoms): 385 s on 16 vCPUs (AMD EPYC).", "relaxation with r²SCAN, 2 runs (311 atoms): 142 to 707 s each on 16 vCPUs (AMD EPYC, Intel Xeon).", "single point with r²SCAN, 5 runs (311 atoms): 472 to 1,672 s each on 32 vCPUs (AMD EPYC, AMD EPYC 9755).", "relaxation with r²SCAN, 5 runs (311 atoms): 1,073 to 2,736 s each on 32 vCPUs (AMD EPYC 9755).", "relaxations with a learned potential, and not DFT (311 atoms): 13 s on one shared H100.", "single point with HSE06, 2 runs (311 atoms): 339 to 343 s each on one H100.", "relaxation with HSE06, 3 runs (311 atoms): 56 to 121 s each on one H100.", "single point with HSE06 (311 atoms): 262 s on one H200.", "relaxation with HSE06 (311 atoms): 2,011 s on 32 vCPUs (AMD EPYC 9755).", "single point with LAK, 3 runs (311 atoms): 738 to 1,596 s each on 32 vCPUs (AMD EPYC, AMD EPYC 9755, Intel Xeon)."]}